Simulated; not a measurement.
{"formula": "V6WCr2", "space_group": "P-1", "property": "orbital make-up of the electronic states", "method": {"name": "r²SCAN, with Löwdin's projections of the states", "program": "our DFT code", "known_error": "In our tests on 61 crystals, our DFT code and VASP agreed within 0.05 eV on a centre and 1 point on a share nine times in ten, but another choice of orbitals often changes a share by 10 to 60% of itself, and typically moves a centre by 0.1 eV, or by 0.3 for an early metal's d and 0.7 for a metal's p."}, "notes": ["Our DFT code projects the states on free atoms' orbitals, made orthogonal by Löwdin's method, and our own script averages over energy, so counts and shares are approximate.", "A shell's centre is the mean energy of the middle 80% of its filled states, over all its element's atoms, and its marks are the means around their 10% and 90% points. Its count includes its share of the bonds, so a formally empty shell has one too.", "Energies are from the Fermi level, and states are counted down to −17 eV. A shell may have gaps between its marks, so its centre is a mean and needn't be a level. Weight in a distant band can pull a mark far out, and the centre too.", "Densities of states are of both spins, and are converged to about 5%, except beside narrow peaks and in dips. Those at the Fermi level are averaged over about 0.1 eV, so beside a steep edge they take in its tail.", "The rest of the states lies in shells that aren't named, such as most elements' outer s, or in no orbital, as between the atoms. Most metals' empty p shells aren't projected on, so their neighbours' counts and shares take in part of that weight.", "These states are calculated without spin–orbit coupling, which would split W 5d.", "The remaining notes are on the crystal's structure and ground state.", "r²SCAN puts the magnetic metals Cr, Fe and Co too low in energy beside many of their compounds, so one that has been made can seem unstable, most of all where that element is among its competing phases."], "caution": "The crystal's structure or ground state is in some doubt; see the notes after the results.", "structure": {"cell": {"a": 2.594, "b": 6.535, "c": 7.258, "alpha": 79.74, "beta": 89.47, "gamma": 82.36}, "sites": [["V", "2i", 0.217, 0.3387, 0.1139], ["V", "2i", 0.3251, 0.0018, 0.6599], ["V", "2i", 0.4471, 0.6602, 0.229], ["W", "1a", 0, 0, 0], ["Cr", "2i", 0.1122, 0.6651, 0.5548]], "relaxed_in": "r²SCAN", "starting_structure": "a calculated one from the Alexandria database"}, "values": {"filled_shells": {"V 3d": {"electrons_per_atom": 4.0, "centre_eV": -1.45, "lower_mark_eV": -3.2, "upper_mark_eV": -0.3}, "W 5d": {"electrons_per_atom": 5.1, "centre_eV": -2.43, "lower_mark_eV": -4.0, "upper_mark_eV": -0.7}, "Cr 3d": {"electrons_per_atom": 5.2, "centre_eV": -1.78, "lower_mark_eV": -3.1, "upper_mark_eV": -0.5}}, "states_at_the_fermi_level_per_eV_per_atom": 1.02, "mean_states_per_eV_per_atom_in_ranges_from_the_fermi_level": {"−1.5 to 0 eV": 1.56, "−0.3 to 0 eV": 1.25, "0 to 0.3 eV": 0.85, "0 to 1.5 eV": 0.68}, "shares_at_the_fermi_level_percent": {"V 3d": 67, "Cr 3d": 13, "W 5d": 5, "the rest": 15}, "states_at_the_fermi_level_per_eV_per_atom_of_its_element": {"V 3d": 1.03, "W 5d": 0.45, "Cr 3d": 0.59}}, "ground_state": {"method": "r²SCAN", "program": "our DFT code", "energy_above_hull_meV_per_atom": 41, "magnetic_order": "antiferromagnetic"}, "notes_on_the_results": {"notes": ["Within 1.5 eV of the Fermi level the density of states, per eV and atom and averaged over about 0.1 eV, is highest (1.82) at −0.60 eV. It stays above half of that from −2.08 to +0.13 eV, which reaches beyond those 1.5 eV. Within 1.5 eV of the Fermi level it is lowest (0.52) at +0.70 eV.", "The remaining notes are on the crystal's structure and ground state.", "Only some starts reach its moments, and DFT often gives such a metal moments that the real one lacks, so this one's may not be real."]}, "run_times": {"this_property": ["Our DFT code, r²SCAN single point with density of states (18 atoms, 240 k-points, 1,386-point k-mesh for the density of states, spin-polarised): 3.9 min on 16 vCPUs (AMD EPYC)."]}}